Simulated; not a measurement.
{"conductor": "IrAl (CsCl type)", "space_group": "Pm-3m (221)", "shape": "a free-standing wire along [100]", "atoms_in_the_bare_cut's_repeat": "Al52Ir52", "nominal_diameter_nm_at_r²SCAN's_lattice": 2.44, "series": ["The wires of IrAl (CsCl type) along [100]"], "about": "The ballistic conductance counts the channels that are open along the current, with the atoms at rest. It's the most that this perfect periodic structure could pass, with ideal contacts, and isn't a resistivity: a real line conducts far less once it's longer than a mean free path, and roughness can scatter its surface's states most.", "method": "Plane-wave PAW DFT in VASP, in r²SCAN, PBEsol and RPBE, at 450 eV, with the datasets Al and Ir, about 11 Å of vacuum and no dipole correction. The structure is r²SCAN's, and in PBEsol and RPBE it's scaled evenly to that method's own bulk volume, without being relaxed again. The self-consistent run, which gives the work function, has a Gaussian smearing of 0.06 eV, and k-points that span 60 Å or more. In its fixed potential we took the bands and their slopes at 63 k-points in r²SCAN, on a mesh that is 3 times as fine near the Fermi level. Our own script then continued each level linearly across its cell of that mesh, found the chemical potential at 300 K, and averaged the number of open channels over the electrons' energies. The bulk's values are calculated likewise, along the same direction. The nominal diameter and cross-section are those of a cylinder that holds the conductor's atoms at the bulk's mean volume for an atom. The excess energy is at 0 K, over as much of the bulk crystal as its atoms make. 1 fΩ m² is 10⁻¹⁵ Ω m², and one quantum is 77.5 µS.", "structure_found_by": "Of the round cuts of about this diameter through the crystal, we took the one that breaks the fewest bonds for its girth and keeps near the formula, by a count of bonds and not by DFT. It keeps r²SCAN's bulk lattice along its axis, in the shortest repeat. PBEsol relaxed all its atoms, both as cut and from a shaken start with no symmetry. The shaken one ended no lower, to within 24 meV, so r²SCAN then relaxed the other. Longer repeats and other packings weren't searched, so it needn't be the lowest form, and a real wire might reconstruct or break up. r²SCAN's relaxation has 0.1 eV of smearing, and k-points that span 40 Å or more. With those it also tried a start with parallel moments and one with mixed signs. No moment of 0.1 μB stayed that lowers the cell by 3 meV, so the final runs start with no spin.", "tests": "Our sums gave free electrons' exact conductance within 1% in one, two and three dimensions, but they can miscount at a node or a small gap, usually upwards, unless the mesh there is very fine. Several metals' bulk conductances are within about 1% of those that a second code, our DFT code, gave by another method, and CoSi's and CuAl2's within 3%. A finer mesh moved most tested bulks' by at most about 1%. In six wires, of Cu, Ru, Mo, NiAl, CoSi and NbAs, a cutoff of 600 eV, 5 Å more vacuum or denser k-points in the self-consistent run moved r²SCAN's conductance by at most 1.3%, its excess energy by 0.2% and its work function by 0.09 eV (2%). Two other settings matter more. ", "lab_check": "The conductance hasn't been checked against measurements. The work functions missed our check, on 24 clean faces of ten elements, in films of 1.5 nm or more, against Derry, Kern and Worth's recommended values (as arXiv:1902.07811 quotes them). On average r²SCAN's were 0.28 eV (5.9%) off, PBEsol's 0.20 eV (4.2%) and RPBE's 0.41 eV (8.7%), mostly too low, where our mark was 5%. Their changes between faces were 38 to 43% off, against a mark of 35%, though about 89% had the right sign.", "results": {"r²SCAN": {"ballistic_conductance_along": {"[100]": {"in_quanta_of_2e2_over_h": 30.3, "per_area_of_the_cross_section_per_fOhm_m2": 0.504, "the_bulk's_per_fOhm_m2": 0.322, "over_the_bulk's": 1.56, "quanta_with_the_chemical_potential_shifted_by_eV": {"-0.2": 35.4, "-0.1": 32.9, "+0.1": 28.5, "+0.2": 27.8}, "conductivity_over_the_bulk's_if_all_states_had_one_lifetime": 1.24}}, "density_of_states_at_the_chemical_potential_per_eV_and_atom_of_the_conductor": 0.219, "the_bulk's_density_of_states": 0.181, "work_function_eV": 4.3, "excess_energy_eV_per_atom": 0.351, "excess_energy_per_nominal_surface_J_m2": 2.55}, "PBEsol": {"lengths_scaled_by": 0.9989, "ballistic_conductance_along": {"[100]": {"in_quanta_of_2e2_over_h": 30.6, "per_area_of_the_cross_section_per_fOhm_m2": 0.509, "the_bulk's_per_fOhm_m2": 0.343, "over_the_bulk's": 1.49, "quanta_with_the_chemical_potential_shifted_by_eV": {"-0.2": 35.6, "-0.1": 33.3, "+0.1": 29.4, "+0.2": 28.4}, "conductivity_over_the_bulk's_if_all_states_had_one_lifetime": 1.14}}, "density_of_states_at_the_chemical_potential_per_eV_and_atom_of_the_conductor": 0.245, "the_bulk's_density_of_states": 0.194, "work_function_eV": 4.35, "excess_energy_eV_per_atom": 0.361, "excess_energy_per_nominal_surface_J_m2": 2.63}, "RPBE": {"lengths_scaled_by": 1.0122, "ballistic_conductance_along": {"[100]": {"in_quanta_of_2e2_over_h": 30.4, "per_area_of_the_cross_section_per_fOhm_m2": 0.493, "the_bulk's_per_fOhm_m2": 0.345, "over_the_bulk's": 1.43, "quanta_with_the_chemical_potential_shifted_by_eV": {"-0.2": 35.3, "-0.1": 33.3, "+0.1": 28.8, "+0.2": 27.7}, "conductivity_over_the_bulk's_if_all_states_had_one_lifetime": 1.08}}, "density_of_states_at_the_chemical_potential_per_eV_and_atom_of_the_conductor": 0.259, "the_bulk's_density_of_states": 0.21, "work_function_eV": 4.18, "excess_energy_eV_per_atom": 0.3, "excess_energy_per_nominal_surface_J_m2": 2.13}}, "agreement_on_the_conductance_per_area": {"[100]": {"range_across_methods_as_percent_of_their_mean": 3, "it_is": "above the bulk's in every method"}}, "inside_the_wire": {"about": "In r²SCAN. The shares of the conductance along [100] weigh each state by its projections on the atoms' spheres, which favour d orbitals.", "a_bond_joins_atoms_of_the_ideal_cut_within_A": 3.11, "percent_of_the_bulk's_bonds_lost": 11, "mean_change_in_a_bond's_length_percent": -0.3, "widest_distance_across_between_nuclei_A": 23.8, "percent_of_atoms_that_lost_a_bond": 38, "percent_of_the_conductance_on_those": 61}, "structure_in_r²SCAN": {"repeat_A": [[2.994, 0.0, 0.0]], "currents'_directions": {"[100]": [1.0, 0.0, 0.0]}, "atoms_A": [["Al", 1.497, 9.257, 15.372], ["Ir", 0.0, 7.766, 13.878], ["Ir", 0.0, 7.766, 16.866], ["Ir", 0.0, 10.746, 13.884], ["Ir", 0.0, 10.746, 16.86], ["Al", 1.497, 6.262, 15.372], ["Al", 1.497, 9.267, 18.37], ["Al", 1.497, 9.267, 12.374], ["Al", 1.497, 12.249, 15.372], ["Al", 1.497, 6.274, 18.376], ["Al", 1.497, 6.274, 12.368], ["Ir", 0.0, 4.776, 13.882], ["Ir", 0.0, 4.776, 16.862], ["Al", 1.497, 12.258, 18.363], ["Al", 1.497, 12.258, 12.381], ["Ir", 0.0, 7.791, 19.861], ["Ir", 0.0, 7.791, 10.883], ["Ir", 0.0, 10.762, 19.836], ["Ir", 0.0, 10.762, 10.907], ["Ir", 0.0, 13.721, 16.859], ["Ir", 0.0, 13.721, 13.885], ["Al", 1.497, 3.261, 15.372], ["Al", 1.497, 9.285, 21.37], ["Ir", 0.0, 4.817, 19.849], ["Ir", 0.0, 4.817, 10.895], ["Al", 1.497, 9.285, 9.374], ["Al", 1.497, 3.284, 18.385], ["Al", 1.497, 3.284, 12.359], ["Al", 1.497, 15.241, 15.372], ["Al", 1.497, 6.294, 21.381], ["Al", 1.497, 6.294, 9.363], ["Ir", 0.0, 13.742, 19.829], ["Ir", 0.0, 13.742, 10.915], ["Al", 1.497, 12.28, 21.352], ["Al", 1.497, 12.28, 9.391], ["Al", 1.497, 15.256, 18.359], ["Al", 1.497, 15.256, 12.385], ["Ir", 0.0, 1.763, 16.865], ["Ir", 0.0, 1.763, 13.879], ["Ir", 0.0, 7.817, 7.857], ["Ir", 0.0, 7.817, 22.887], ["Ir", 0.0, 10.779, 7.935], ["Ir", 0.0, 10.779, 22.809], ["Al", 1.497, 3.294, 21.396], ["Ir", 0.0, 16.672, 16.849], ["Ir", 0.0, 16.672, 13.895], ["Al", 1.497, 3.294, 9.348], ["Ir", 0.0, 1.866, 19.846], ["Ir", 0.0, 1.866, 10.898], ["Ir", 0.0, 4.847, 22.811], ["Ir", 0.0, 4.847, 7.933], ["Al", 1.497, 0.272, 15.372], ["Al", 1.497, 15.285, 21.349], ["Al", 1.497, 15.285, 9.395], ["Al", 1.497, 9.336, 24.384], ["Ir", 0.0, 13.742, 22.77], ["Ir", 0.0, 13.742, 7.974], ["Al", 1.497, 0.325, 18.443], ["Al", 1.497, 9.336, 6.36], ["Al", 1.497, 0.325, 12.301], ["Ir", 0.0, 16.695, 19.797], ["Ir", 0.0, 16.695, 10.947], ["Al", 1.497, 6.283, 24.351], ["Al", 1.497, 6.283, 6.393], ["Al", 1.497, 18.259, 15.372], ["Al", 1.497, 12.307, 24.349], ["Al", 1.497, 12.307, 6.395], ["Al", 1.497, 18.296, 18.329], ["Al", 1.497, 18.296, 12.415], ["Ir", 0.0, -1.282, 16.899], ["Ir", 0.0, -1.282, 13.845], ["Ir", 0.0, 1.89, 7.937], ["Ir", 0.0, 1.89, 22.806], ["Al", 1.497, 0.239, 21.601], ["Al", 1.497, 0.24, 9.143], ["Al", 1.497, 3.119, 24.45], ["Ir", 0.0, 7.812, 25.958], ["Ir", 0.0, 7.812, 4.786], ["Al", 1.497, 3.119, 6.294], ["Ir", 0.0, 10.823, 25.796], ["Ir", 0.0, 10.823, 4.948], ["Ir", 0.0, 16.695, 22.759], ["Ir", 0.0, 16.695, 7.985], ["Ir", 0.0, -1.014, 19.964], ["Ir", 0.0, -1.014, 10.78], ["Al", 1.497, 15.41, 24.384], ["Ir", 0.0, 19.572, 16.816], ["Ir", 0.0, 19.572, 13.928], ["Al", 1.497, 15.41, 6.36], ["Al", 1.497, 18.298, 21.457], ["Al", 1.497, 18.298, 9.287], ["Ir", 0.0, 4.766, 25.694], ["Ir", 0.0, 4.766, 5.05], ["Al", 1.497, -2.544, 15.372], ["Ir", 0.0, 13.808, 25.581], ["Ir", 0.0, 13.808, 5.163], ["Ir", 0.0, 19.505, 19.867], ["Ir", 0.0, 19.505, 10.877], ["Al", 1.497, -2.453, 18.662], ["Al", 1.497, -2.453, 12.082], ["Al", 1.497, 9.46, 27.171], ["Al", 1.497, 9.46, 3.572], ["Al", 1.497, 6.098, 27.121], ["Al", 1.497, 6.098, 3.623]]}, "run_times": ["r²SCAN relaxation of a bulk crystal, in VASP, 2 runs (2 atoms): 14 to 30 s each on 16 vCPUs (AMD EPYC, Intel Xeon).", "r²SCAN bands of a bulk crystal, in VASP (2 atoms): 259 s on 16 vCPUs (AMD EPYC).", "PBEsol relaxation of a bulk crystal, in VASP, 2 runs (2 atoms): 6 to 9 s each on 16 vCPUs (AMD EPYC, Intel Xeon).", "PBEsol bands of a bulk crystal, in VASP (2 atoms): 107 s on 16 vCPUs (AMD EPYC).", "RPBE relaxation of a bulk crystal, in VASP, 2 runs (2 atoms): 5 to 11 s each on 16 vCPUs (Intel Xeon).", "RPBE bands of a bulk crystal, in VASP (2 atoms): 81 s on 16 vCPUs (AMD EPYC).", "PBEsol relaxation of a wire, in VASP, 2 runs (104 atoms): 15,736 to 19,058 s each on 32 vCPUs (AMD EPYC).", "r²SCAN relaxation of a wire, in VASP (104 atoms): 11,804 s on 32 vCPUs (AMD EPYC).", "r²SCAN single point of a wire, in VASP, 2 runs (104 atoms): 12,025 to 31,155 s each on 32 vCPUs (AMD EPYC).", "r²SCAN bands of a wire, in VASP (104 atoms): 33,405 s on 32 vCPUs (AMD EPYC).", "r²SCAN single point of a bulk crystal, in VASP (2 atoms): 49 s on 16 vCPUs (Intel Xeon).", "PBEsol bands of a wire, in VASP (104 atoms): 22,433 s on 32 vCPUs (AMD EPYC).", "PBEsol single point of a bulk crystal, in VASP (2 atoms): 24 s on 16 vCPUs (Intel Xeon).", "RPBE bands of a wire, in VASP (104 atoms): 29,633 s on 32 vCPUs (AMD EPYC).", "RPBE single point of a bulk crystal, in VASP (2 atoms): 24 s on 16 vCPUs (Intel Xeon)."]}